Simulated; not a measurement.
{"formula": "Bi12GeO20", "space_group": "I23", "property": "core-level shift in X-ray photoemission", "of": {"line": "O 1s", "reference": "IrO₂, in space group 136"}, "method": {"name": "r²SCAN without spin–orbit coupling, with a core electron taken out of one atom in a supercell of 33 atoms, and the valence electrons relaxed (ΔSCF). Our own script subtracts the reference crystal's result", "program": "VASP 6.6.1, with our DFT code and pydefect 0.10.1 for a charged supercell's images", "known_error": "In our tests on 16 lines of oxides with a gap, 11 shifts were 0.4 to 1.5 eV above the measured ones, by 1.1 on average, and the others, which were Ti's and those of the narrow-gap Bi₂O₂Se, were up to 0.8 below them."}, "notes": ["The hole leaves the supercell charged. The screening part includes a correction of +0.45 eV for its periodic images, with the electrons' permittivity of 5.7 that our DFT code gives in r²SCAN.", "Counted from the valence band's top, as the known error's measurements of such crystals are too, a shift tells as much of that top as of the atom's charge. Counted from the Fermi level, as most spectra are, the line would lie higher by up to that top's real distance from the conduction band. The top is r²SCAN's, whose error differs between kinds of state, so a small shift between two crystals with unlike tops may be the functional's.", "The sites of O are numbered as the structure lists them, and a value without a site is the mean over its atoms.", "A positive shift is a higher binding energy than the reference's. The initial-state part is from the level's depth in the ground state, and the screening part is positive where the hole is screened less well than in the reference. Satellites, vibrations and surfaces are left out.", "The level's depth is from the crystal's own cell, and the screening part from two runs of the supercell with the same settings, with the hole and without. There the hole's atom is a species of its own, and the others may have softer PAW files.", "The reference was calculated at its measured structure.", "The remaining notes are on the crystal's structure and ground state.", "With spin–orbit coupling a gap in r²SCAN is usually too narrow, so it needn't be nearer the real one than the gap without."], "caution": "The crystal's structure or ground state is in some doubt; see the notes after the results.", "structure": {"cell": {"a": 10.191}, "sites": [["Bi", "24f", 0.0165, 0.1762, 0.6813], ["Ge", "2a", 0, 0, 0], ["O", "8c", 0.1003, 0.1003, 0.1003], ["O", "8c", 0.3049, 0.3049, 0.3049], ["O", "24f", 0.0127, 0.3663, 0.2515]], "relaxed_in": "r²SCAN", "starting_structure": "a measured one from the Crystallography Open Database"}, "values": {"binding_energy_from_the_valence_band_top_eV": 528.05, "binding_energy_shift_eV": -1.95, "initial_state_part_eV": -2.84, "screening_part_eV": 0.88, "binding_energy_from_the_valence_band_top_by_site_eV": {"O1": 528.01, "O2": 528.18, "O3": 528.01}, "binding_energy_shift_by_site_eV": {"O1": -1.99, "O2": -1.82, "O3": -1.99}, "initial_state_part_by_site_eV": {"O1": -3.09, "O2": -2.67, "O3": -2.81}, "screening_part_by_site_eV": {"O1": 1.1, "O2": 0.85, "O3": 0.82}, "counted_from": "the valence band's top", "reference_counted_from": "the Fermi level"}, "ground_state": {"method": "r²SCAN", "program": "our DFT code", "energy_above_hull_meV_per_atom": 0, "magnetic_order": "none"}, "notes_on_the_results": {"notes": ["The remaining notes are on the crystal's structure and ground state.", "The ground state's band edges weren't searched for again with spin–orbit coupling, so its gap with that may be too wide.", "Without spin–orbit coupling, a wide gap in r²SCAN of an oxide of Bi is typically within about 10% of the measured edge of absorption."]}, "run_times": {"this_property": ["Our DFT code, r²SCAN DFPT permittivity and Born charges with their ground state (33 atoms, 32 k-points, 160-point k-mesh for the field's response in a reduced basis): 8.1 min on 16 vCPUs (AMD EPYC).", "pydefect, image-charge correction: 2 s on 4 vCPUs (Intel Xeon).", "Its runs, timed or not, include those on its reference."]}}